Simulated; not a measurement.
{"formula": "Tm2OS2", "space_group": "P2_1/c", "property": "surface energy and band edges", "of": {"face": "(1 0 0)", "termination": "S, with Tm at 0.51 Å beneath it as cut"}, "method": {"name": "r²SCAN on a slab, with HSE06 for the band edges that are marked so", "program": "our DFT code", "known_error": "In our tests on ten faces, ionisation energies were on average 0.4 eV off in HSE06 and 0.8 in r²SCAN, and up to 1.1 and 1.7 too low (MgO), and seven faces' affinities 0.3 and 0.4 eV off on average, and up to 0.9 and 1.2; the surface energy is untested."}, "notes": ["The band edges are the crystal's own, and leave out the face's states in the gap.", "The cut breaks 17.5 Tm–S (2.73 to 2.80 Å) bonds per nm², for the two new faces together.", "The band edges leave out the 4f levels of Tm, which may really lie in the gap and set the ionisation energy or the affinity.", "The slab is bare and stoichiometric. A learned potential (PET-OMat) chose its cut and starting positions, from which r²SCAN relaxed it, with its middle held. A reconstruction may have been missed.", "The remaining notes are on the crystal's structure and ground state.", "Tm is calculated as trivalent, with its 4f electrons held in the core, so their moment and levels are left out. Its PAW file is pslibrary's, regenerated with an added f projector that was set by agreement with VASP.", "Tm's empty 4f level may really lie below the conduction band, and narrow the gap.", "The gap in r²SCAN is usually too narrow, unless a real 4f level lies inside it."], "structure": {"cell": {"a": 8.144, "b": 6.757, "c": 6.757, "beta": 99.61}, "sites": [["Tm", "4e", 0.0748, 0.1462, 0.3248], ["Tm", "4e", 0.3605, 0.5532, 0.2502], ["O", "4e", 0.1162, 0.0869, 0.65], ["S", "4e", 0.1813, 0.6309, 0.5802], ["S", "4e", 0.4246, 0.2226, 0.4693]], "relaxed_in": "r²SCAN", "starting_structure": "a calculated one from the Materials Project", "slab": {"atoms": 60, "thickness_A": 24.1, "surface_cell": {"a": 6.76, "b": 6.76, "gamma": 90.0}}}, "values": {"surface_energy_J_per_m2": 0.95, "ionisation_energy_eV": 5.39, "electron_affinity_eV": 2.32, "ionisation_energy_hse06_eV": 5.75, "electron_affinity_hse06_eV": 2.07, "gap_at_face_eV": 2.52, "filled_surface_states_above_valence_top_eV": 0.56, "tensile_surface_stress_averaged_over_directions_N_per_m": 0.5, "outer_atoms_move_out_from_slab_middle_A": {"S": -0.07}}, "ground_state": {"method": "r²SCAN", "program": "our DFT code", "energy_above_hull_meV_per_atom": 19, "magnetic_order_without_4f_moments": "none"}, "run_times": {"this_property": ["The learned potential PET-OMat, first guess at the structure, which DFT may not use (20 atoms): 8 s on 4 vCPUs (Intel Xeon).", "The learned potential PET-OMat, screening and relaxations of candidate slabs, 4 runs: from 64 s (at most 128 atoms, 1 face) to 7.6 min (at most 128 atoms, 17 faces) on 16 vCPUs (AMD EPYC), summing to 15 min.", "Our DFT code, r²SCAN relaxation in a fixed cell, 6 runs (cell with vacuum): from 21 s (40 atoms, 9 k-points, 4 steps) to 62 s (120 atoms, 3 k-points, 5 steps) on 16 vCPUs (AMD EPYC), summing to 3.3 min.", "Our DFT code, r²SCAN single point, 7 runs (cell with vacuum): from 15 s (40 atoms, 9 k-points) to 74 s (120 atoms, 6 k-points) on 16 vCPUs (AMD EPYC), summing to 3.5 min.", "Our DFT code, r²SCAN single point, 5 runs: from 11 s (20 atoms, 3×3×3 k-mesh) to 29 s (40 atoms, 4 k-points, cell with vacuum) on 4 vCPUs (AMD EPYC), summing to 1.7 min.", "Our DFT code, r²SCAN single point with band energies, 3 runs (cell with vacuum): from 43 s (60 atoms, 9 k-points, bands at 16 k-points) to 2.3 min (120 atoms, 6 k-points, bands at 14 k-points) on 16 vCPUs (AMD EPYC), summing to 4.1 min.", "Our DFT code, r²SCAN single point with band energies, 2 runs (20 atoms, bands at 1 k-point): 10 s (18 k-points) and 12 s (3×3×3 k-mesh) on 4 vCPUs (AMD EPYC).", "Our DFT code, HSE06 single point with band energies (20 atoms, 18 k-points, bands at 1 k-point): 83 s on 16 vCPUs (AMD EPYC).", "Our DFT code, HSE06 single point (80 atoms, 2 k-points, cell with vacuum): 37 min on 32 vCPUs (AMD EPYC).", "Our DFT code, HSE06 single point, 2 runs (40 atoms, 4 k-points, cell with vacuum): 8.9 to 11 min each on 16 vCPUs (AMD EPYC).", "Together these used 33 vCPU-hours.", "These runs were for 3 cuts of its faces together."]}}